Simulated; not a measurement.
{"formula": "Ir2NiGe", "space_group": "Fmmm", "property": "relaxed structure and formation energy", "method": {"name": "r²SCAN", "program": "dft", "known_error": "On alloys and other crystals with few anions or none in our tests, it missed measured formation enthalpies by 0.05 eV per atom and volumes by 1.5% on average. Its competing phases and elements may have used any of our builds. Put on one zero, their energies agreed within 0.13 meV per atom in nine of ten, but about one magnetic run in fifty ended in another state."}, "notes": ["A learned potential took the relaxation's first steps, and DFT finished it. No distortion of lower symmetry was looked for, except any that an order of spins or orbitals brings, so the crystal may be unstable against one.", "The values with spin–orbit coupling rest on a further run, with no atom moved. All the others leave it out.", "The hull is built from a list of measured and predicted phases of these elements, in the same method. Most of those were relaxed by a learned potential and then loosely by DFT, which in a few left the potential's cell as it was.", "In our tests the cohesive energies of 22 transition metals missed by 0.4 eV per atom on average, and a compound carries its elements' errors in proportion.", "The states at the Fermi level are averaged over about 0.1 eV.", "A label such as Ir1 counts that element's sites, in the structure's order.", "The formation energy is relative to fcc Ir, ferromagnetic fcc Ni and diamond Ge.", "Our list of phases has no other structure of this formula, so none was compared."], "values": {"formation_energy_eV_per_atom": -0.106, "energy_above_hull_meV_per_atom": 87, "cohesive_energy_eV_per_atom": 5.8, "band_gap_eV": 0.0, "states_at_fermi_level_per_eV_per_atom": 0.66, "unenhanced_sommerfeld_coefficient_mJ_per_K2_per_mol_of_atoms": 1.56, "density_g_per_cm3": 16.21, "volume_Å3_per_atom": 13.21, "magnetic_order": "none", "formation_energy_with_spin_orbit_eV_per_atom": -0.101, "band_gap_with_spin_orbit_eV": 0.0, "states_at_fermi_level_with_spin_orbit_per_eV_per_atom": 0.51, "dimensions_of_bonding": 3, "is_polar": false, "nearest_neighbours_Å": {"Ni–Ge": 2.42, "Ir–Ge": 2.52}, "neighbours": {"Ir1": "4 Ge at 2.61 Å, 4 Ni at 2.65 Å and 4 Ir at 2.78 Å [distorted cuboctahedron]", "Ir2": "4 Ge (2 at 2.52 and 2 at 2.79 Å), 4 Ni (2 at 2.64 and 2 at 2.66 Å) and 5 Ir (1 at 2.74 and 4 at 2.78 Å)", "Ni": "2 Ge at 2.42 Å and 8 Ir (2 at 2.64, 4 at 2.65 and 2 at 2.66 Å)", "Ge": "2 Ni at 2.42 Å and 8 Ir (2 at 2.52, 4 at 2.61 and 2 at 2.79 Å)"}, "shortest_distances_of_other_pairs_Å": {"Ni–Ni": 3.21, "Ge–Ge": 3.5}, "lowest_mixture_of_other_formulas": [{"formula": "IrGe", "space_group": "Pnma", "share_of_atoms": 0.333, "formation_energy_eV_per_atom": -0.335, "structure_is_from": "the Materials Project"}, {"formula": "Ni3Ge", "space_group": "Pm-3m", "share_of_atoms": 0.333, "formation_energy_eV_per_atom": -0.244, "structure_is_from": "the Materials Project"}, {"formula": "Ir", "share_of_atoms": 0.333}], "energy_above_that_mixture_meV_per_atom": 87}, "structure": {"cell": {"a": 6.98, "b": 7.715, "c": 7.851}, "sites": [["Ir", "8f", 0.25, 0.25, 0.25], ["Ir", "8g", 0.1965, 0, 0], ["Ni", "8h", 0, 0.2919, 0], ["Ge", "8i", 0, 0, 0.269]], "relaxed_in": "r²SCAN", "before_relaxation": {"source": "a calculated one from the Alexandria database", "space_group": "Fmmm", "cell": {"a": 7.069, "b": 7.777, "c": 7.928}, "sites": [["Ir", "8f", 0.25, 0.25, 0.25], ["Ir", "8g", 0.1961, 0, 0], ["Ni", "8h", 0, 0.2924, 0], ["Ge", "8i", 0, 0, 0.269]]}}, "notes_on_the_results": {"notes": ["No lower state came from starting with parallel or opposed spins."]}, "run_times": {"relaxation_and_ground_state": ["The learned potential PET-OMat, first guess at the structure, which DFT may not use (8 atoms): 9 s on 4 vCPUs (AMD EPYC).", "r²SCAN single point, 9 runs (8 atoms): from 7 s (300 k-points, light settings) to 30 s (105 k-points, spin-polarised) on 4 vCPUs (AMD EPYC), summing to 2.5 min.", "r²SCAN single point, 4 runs (16 atoms, 150 k-points, spin-polarised, light settings): 12 to 18 s each on 16 vCPUs (AMD EPYC), summing to 58 s.", "r²SCAN relaxation (8 atoms, 7×7×7 k-mesh, 6 steps): 11 s on 16 vCPUs (AMD EPYC).", "r²SCAN single point with band energies (8 atoms, 432 k-points, bands at 366 k-points): 22 s on 16 vCPUs (AMD EPYC).", "r²SCAN single point with density of states (8 atoms, 6×6×6 k-mesh, 12×12×12 k-mesh for the density of states): 8 s on 16 vCPUs (AMD EPYC).", "r²SCAN+SOC single point with density of states (8 atoms, 6×6×6 k-mesh, 12×12×12 k-mesh for the density of states): 25 s on 16 vCPUs (AMD EPYC).", "Together these used 44 vCPU-minutes."]}}